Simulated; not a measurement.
{"formula": "KZnNpO5", "space_group": "C2/c", "property": "relaxed structure and formation energy", "method": {"name": "r²SCAN", "program": "dft", "known_error": "On compounds of Pa to Cm in our tests, with or without rVV10, it missed over 50 measured formation enthalpies by 0.07 to 0.08 eV per atom and 147 volumes by 2.2% on average."}, "notes": ["A learned potential took the relaxation's first steps, and DFT finished it. No distortion of lower symmetry was looked for, except any that an order of spins or orbitals brings, so the crystal may be unstable against one.", "The values with spin–orbit coupling rest on a further run, with no atom moved. All the others leave it out. With Pa to Cm we haven't tested the coupling's effect on the formation energy against measurement, and it can differ much between functionals and between programs.", "The hull is built from a list of measured and predicted phases of these elements, in the same method. Most of those were relaxed by a learned potential and then loosely by DFT, which in a few left the potential's cell as it was.", "In our tests the cohesive energies of Th to Cm missed by up to 1 eV per atom.", "A label such as O1 counts that element's sites, in the structure's order.", "The formation energy is relative to bcc K, hcp Zn, α-Np and O₂ molecules.", "Our list of phases has no other structure of this formula, so none was compared.", "Neptunium has no stable isotope, so this crystal is radioactive.", "Where empty 5f levels set the gap, that in r²SCAN can be far narrower than a hybrid functional's, and we haven't tested it against measurement.", "With spin–orbit coupling a gap in r²SCAN is usually too narrow, so it needn't be nearer the real one than the gap without."], "structure": {"cell": {"a": 7.331, "b": 9.587, "c": 8.046, "beta": 116.42}, "sites": [["K", "4e", 0, 0.3315, 0.25], ["Zn", "4e", 0, 0.6929, 0.25], ["Np", "4a", 0, 0, 0], ["O", "4e", 0, 0.0614, 0.25], ["O", "8f", 0.0861, 0.1902, 0.5995], ["O", "8f", 0.2165, 0.4368, 0.9017]], "relaxed_in": "r²SCAN", "before_relaxation": {"source": "a calculated one from the Alexandria database", "space_group": "C2/c", "cell": {"a": 7.467, "b": 9.743, "c": 8.121, "beta": 116.79}, "sites": [["K", "4e", 0, 0.3294, 0.25], ["Zn", "4e", 0, 0.6916, 0.25], ["Np", "4a", 0, 0, 0], ["O", "4e", 0, 0.059, 0.25], ["O", "8f", 0.0825, 0.1899, 0.598], ["O", "8f", 0.2173, 0.4394, 0.8976]]}}, "values": {"formation_energy_eV_per_atom": -2.3, "energy_above_hull_meV_per_atom": 101, "cohesive_energy_eV_per_atom": 4.91, "band_gap_eV": 1.14, "gap_is_direct": true, "least_direct_gap_eV": 1.14, "density_g_per_cm3": 5.53, "volume_Å3_per_atom": 15.83, "magnetic_order": "none", "formation_energy_with_spin_orbit_eV_per_atom": -2.349, "band_gap_with_spin_orbit_eV": 0.8, "least_direct_gap_with_spin_orbit_eV": 0.8, "dimensions_of_bonding": 3, "is_polar": false, "nearest_neighbours_Å": {"Zn–O": 1.95, "Np–O": 1.96, "K–O": 2.59}, "neighbours": {"K": "7 O at 2.59 to 2.93 Å", "Zn": "4 O (2 at 1.95 and 2 at 1.96 Å) [ZnO₄ tetrahedron, angles 101 to 112°]", "Np": "6 O (2 at 1.96, 2 at 1.98 and 2 at 2.10 Å) [NpO₆ octahedron]", "O1": "2 Np at 2.10 Å (147° apart) and 1 K at 2.59 Å", "O2": "1 Zn at 1.95 Å, 1 Np at 1.98 Å and 2 K at 2.73 and 2.93 Å", "O3": "1 Zn at 1.96 Å, 1 Np at 1.96 Å and 1 K at 2.69 Å"}, "shortest_distances_of_other_pairs_Å": {"K–Zn": 3.46, "Zn–Np": 3.57, "K–Np": 3.68}, "lowest_mixture_of_other_formulas": [{"formula": "K2Np2O7", "space_group": "Imma", "share_of_atoms": 0.688, "formation_energy_eV_per_atom": -2.895, "structure_is_from": "Alexandria"}, {"formula": "ZnO", "space_group": "P6_3mc", "share_of_atoms": 0.25, "formation_energy_eV_per_atom": -1.636, "structure_is_from": "the Materials Project"}, {"formula": "O2", "space_group": "C2/m", "share_of_atoms": 0.062, "formation_energy_eV_per_atom": -0.028, "structure_is_from": "the Materials Project"}], "energy_above_that_mixture_meV_per_atom": 101}, "notes_on_the_results": {"notes": ["Through its 4 O, Zn shares corners with 4 Np. Through its 6 O, Np shares corners with 4 Zn and 2 Np (Np–O–Np 147°). That count leaves out K.", "No moments survive from a start with parallel spins.", "The band gap is direct, at the zone-boundary point k = (0, 1, 0). The conduction bands are as low at the zone-boundary point k = (0.5, 0.5, 0), to within 0.01 eV. Here k is in the reciprocal axes of the conventional cell."]}, "run_times": {"relaxation_and_ground_state": ["The learned potential PET-OMat, first guess at the structure, which DFT may not use (16 atoms): 7 s on 4 vCPUs (Intel Xeon).", "r²SCAN single point, 2 runs (16 atoms): 10 s (30 k-points) and 70 s (36 k-points, spin-polarised) on 4 vCPUs.", "r²SCAN single point, 2 runs (16 atoms): 10 s (180 k-points) and 28 s (36 k-points, spin-polarised) on 16 vCPUs (Intel Xeon).", "r²SCAN relaxation (16 atoms, 36 k-points, 9 steps): 33 s on 16 vCPUs (Intel Xeon).", "r²SCAN single point with band energies (16 atoms, 45 k-points, bands at 106 k-points): 16 s on 16 vCPUs (Intel Xeon).", "r²SCAN single point with band energies, 2 runs (16 atoms, 45 k-points): 13 s (bands at 37 k-points) and 30 s (bands at 29 k-points) on 4 vCPUs.", "r²SCAN+SOC single point with band energies, 2 runs (16 atoms, 30 k-points): 31 s (bands at 11 k-points) and 7.1 min (with a search for the band edges over many further k-points) on 16 vCPUs (Intel Xeon).", "Together these used 2.6 vCPU-hours."]}}